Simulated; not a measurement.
{"formula": "Hg5TeSe4", "space_group": "P3m1", "property": "surface energy and work function", "of": {"face": "(1 0 -1 0)", "terminations": ["Hg5Te2Se3, with Hg5Se5 at 1.27 Å beneath it as cut", "Hg5Se5, with Hg5Te2Se3 at 1.27 Å beneath it as cut"]}, "method": {"name": "r²SCAN+rVV10 on a slab", "program": "dft", "known_error": "In our r²SCAN tests, work functions were 0.2 eV too low on average and up to 0.7 (37 faces of 16 crystals), and five elements' mean surface energies within 21% of measurement; compounds' are untested."}, "notes": ["The surface stress is rough: in our test on one face of a metal, it went from 0.8 to 1.9 N/m with the mesh and the thickness.", "The cut breaks 5.1 Hg–Se (2.67 to 2.68 Å) and 1.3 Hg–Te (2.78 Å) bonds per nm², for the two new faces together.", "The slab's two sides differ, so its energy and stress are their means, and any pair of numbers is in the order of the terminations.", "The slab is bare and stoichiometric. A learned potential (PET-OMat) chose its cut and starting positions, from which r²SCAN+rVV10 relaxed it, with its middle held. A reconstruction may have been missed, and no other thickness was tried.", "The values leave out spin–orbit coupling."], "caution": "Some of these results are doubtful; see the notes after them.", "structure": {"cell": {"a": 4.396, "c": 36.018}, "sites": [["Hg", "1a", 0, 0, 0], ["Hg", "1a", 0, 0, 0.1952], ["Hg", "1a", 0, 0, 0.3903], ["Hg", "1a", 0, 0, 0.586], ["Hg", "1a", 0, 0, 0.7934], ["Hg", "1b", "1/3", "2/3", 0.0976], ["Hg", "1b", "1/3", "2/3", 0.2927], ["Hg", "1b", "1/3", "2/3", 0.4878], ["Hg", "1b", "1/3", "2/3", 0.6958], ["Hg", "1b", "1/3", "2/3", 0.903], ["Te", "1a", 0, 0, 0.6645], ["Te", "1a", 0, 0, 0.8717], ["Se", "1a", 0, 0, 0.0741], ["Se", "1a", 0, 0, 0.2693], ["Se", "1a", 0, 0, 0.4646], ["Se", "1b", "1/3", "2/3", 0.1717], ["Se", "1b", "1/3", "2/3", 0.367], ["Se", "1b", "1/3", "2/3", 0.5622], ["Se", "1b", "1/3", "2/3", 0.7693], ["Se", "1b", "1/3", "2/3", 0.9764]], "relaxed_in": "r²SCAN+rVV10", "starting_structure": "a calculated one from the Alexandria database", "slab": {"atoms": 60, "thickness_A": 11.4, "surface_cell": {"a": 4.4, "b": 36.02, "gamma": 90.0}}}, "values": {"mean_surface_energy_J_per_m2": 0.24, "work_function_eV": null, "mean_tensile_surface_stress_averaged_over_directions_N_per_m": 0.2, "outer_atoms_move_out_from_slab_middle_A": [{"Hg": {"least": -0.75, "greatest": -0.6}, "Te": 0.48, "Se": 0.12}, {"Hg": {"least": -0.72, "greatest": -0.54}, "Se": 0.14}]}, "ground_state": {"method": "r²SCAN+rVV10", "program": "dft", "energy_above_hull_meV_per_atom": 34, "magnetic_order": "none"}, "notes_on_the_results": {"notes": ["The crystal has next to no gap, but the slab has one of 0.26 eV, and its Fermi level is taken at the middle of that. So its levels are unreliable, and aren't given as values.", "The atoms of so soft a crystal can stay where the learned potential left them, with forces under the limit, so the outer atoms' moves are unsure.", "The remaining notes are on the crystal's structure and ground state.", "The ground state's bands, in r²SCAN+rVV10, touch or overlap only slightly, and that functional can close a real gap."]}, "run_times": {"this_property": ["The learned potential PET-OMat, first guess at the structure, which DFT may not use (20 atoms): 7 s on 4 vCPUs (AMD EPYC).", "The learned potential PET-OMat, screening and relaxations of candidate slabs, 3 runs (at most 112 atoms): from 56 s (1 face) to 4.8 min (14 faces) on 16 vCPUs (AMD EPYC), summing to 6.8 min.", "r²SCAN+rVV10 relaxation in a fixed cell, 2 runs (cell with vacuum): 3.3 min (60 atoms, 9 k-points, 6 steps) and 6.5 min (100 atoms, 5 k-points, 7 steps) on 16 vCPUs (AMD EPYC).", "r²SCAN+rVV10 single point, 3 runs: from 10 s (20 atoms, 468 k-points) to 15 s (100 atoms, 16 k-points, cell with vacuum) on one H100 GPU, summing to 35 s.", "r²SCAN+rVV10 single point (60 atoms, 26 k-points, cell with vacuum): 5.3 min on 16 vCPUs (AMD EPYC).", "r²SCAN+rVV10 single point with band energies (100 atoms, 16 k-points, bands at 11 k-points, cell with vacuum): 32 min on 16 vCPUs (AMD EPYC).", "r²SCAN+rVV10 single point with band energies (60 atoms, 26 k-points, bands at 15 k-points, cell with vacuum): 5.2 min on 16 vCPUs (AMD EPYC).", "r²SCAN+rVV10 relaxation in a fixed cell, 2 runs (60 atoms, 9 k-points, cell with vacuum, 6 steps): 4.0 to 4.5 min each on 16 vCPUs (AMD EPYC).", "r²SCAN+rVV10 single point, 3 runs: from 3.3 min (20 atoms, 468 k-points) to 4.4 min (60 atoms, 26 k-points, cell with vacuum) on 16 vCPUs (AMD EPYC), summing to 12 min.", "Together these used 21 vCPU-hours and 35 s of an H100.", "These runs were for 4 cuts of its faces together."]}}